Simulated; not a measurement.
{"step": "CHCHCCHO* → CHCHCCH* + O*", "face": "Cu(111)", "about": "Part of a network of reactions for the thermal atomic layer deposition of Cu on itself. The slab was cut from the crystal at rev-vdW-DF2's lattice (a = 3.608 Å), and is 6.2 Å thick, with its lowest 50% of atoms held. In rev-vdW-DF2's tests of this slab with Cl, CO and an adatom, a finer k-mesh than the energies' moved an energy of adsorption by up to 0.02 eV (1.4%), a wider cell (where the site was the same) by 0.03 eV (2.2%), and more held layers by 0.04 eV (3.0%), where the percentages are of those energies' mean size.", "method": "Plane-wave PAW DFT in our DFT code. rev-vdW-DF2 made the structures and vibrations, from starts that learned potentials proposed, and r²SCAN+rVV10, optB88-vdW and RPBE are single points on those structures. optB88-vdW is close kin to rev-vdW-DF2, so their agreement shows little, and RPBE has no dispersion, so it binds large fragments too weakly. A star marks what is adsorbed. Each fragment is alone in its cell on a clean face, where a film that grows is crowded and rough. Energies are electronic, with no zero-point energy unless they say so. The slab is Cu64, with its lowest 32 atoms held, in a cell of 0.90 nm² by 22.5 Å, with a dipole correction. Its k-mesh is 2×2 shifted for structures and 4×4 shifted for energies, which are extrapolated from a Gaussian smearing of 0.2 eV. Each energy had a search for lower electronic states. rev-vdW-DF2's also tested for a magnet, and the other methods have spin only where it found one. Wavenumbers are with the slab held still, so by the reduced mass the stretch of a bond to one of its atoms is too low, by up to about half where that atom is much the lighter. Reactants and products are each at their lowest found, and apart, from runs that aren't among those timed here. Atoms count as bonded within 1.22 times the sum of their covalent radii plus 0.1 Å, and hollows of different stacking aren't told apart.", "search": "The learned potential PET-MAD began 18 scans and 40 guesses with the bonds half made, and refined the lowest, which it also tried at 24 other places. Another learned potential climbed from 32 copies of the lowest tops. DFT tried 4 of the lowest paths, and a lower one may exist. Moves between sites and conformers are taken to be faster than the step. One calculator jumped between all these structures, which is the likely cause of any warning on its trajectory's energy.", "known_errors": ["Against 15 barriers of small molecules on Ru, Rh, Ir and NiAl, derived from measurements (three are those of functionals that match molecular beams, one of them RPBE), the mean absolute error was 0.41 eV (46% of the mean size) in rev-vdW-DF2, 0.50 (55%) in r²SCAN+rVV10, 0.35 (39%) in optB88-vdW and 0.16 (18%) in RPBE. On average rev-vdW-DF2 put the 7 from the gas 0.56 eV (77%) too low, the 5 splittings on the surface 0.29 eV (31%) too low and the 3 recombinations 0.28 eV (22%) too high. In rev-vdW-DF2, 29 differences between them of over 0.2 eV (0.87 on average) were 58% off, and 86% had the right sign. So rev-vdW-DF2 missed our pass mark (0.2 eV and 25%, with differences under 50% off and 85% right in sign). RPBE met it. Trends between faces are barely tested. No measured case had a halogen, a precursor or a large ligand, or was on Mo or a silicide.", "A random 162 steps were searched again on PET-MAD alone, about three times as hard and from another seed. In rev-vdW-DF2 its top was over 0.1 eV lower (about 14% of a typical barrier) in 24, and that much higher in 11. Only 10 of the lower ones were converged saddles that lead to the products, and those were at most 0.5 eV lower.", "As a test of the program alone, VASP made r²SCAN+rVV10 single points on the same structures for 1099 steps of smaller fragments without spin. Its barriers differed from our DFT code's by a mean 0.004 eV (0.6% of their mean size), and by at most 0.03."], "outcome": "The top is a saddle that was converged on DFT's forces, with a negative curvature along its mode. DFT relaxations from its two sides gave the structures before and after it. Those could stop at 0.05 eV/Å, so either may be a shelf and no true minimum.", "top_above_the_reactants_eV": {"rev-vdW-DF2": 1.95, "r²SCAN+rVV10": 2.0, "optB88-vdW": 1.92, "RPBE": 2.1, "range": "0.18 eV, 9% of their mean size (0.08 eV without RPBE)"}, "reaction_energy_eV": {"rev-vdW-DF2": 0.9, "r²SCAN+rVV10": 0.67, "optB88-vdW": 0.95, "RPBE": 1.1, "range": "0.43 eV, 48% of their mean size (0.28 eV without RPBE)", "signs": "agree"}, "rates": {"about": "By transition-state theory, at kT/h over the highest in free energy of the top and the two sides, with no tunnelling, diffusion or count of equivalent paths. Where two fragments meet, a constant is per site, and is to be multiplied by both coverages. The adsorbate's atoms vibrate harmonically on a rigid slab, with imaginary modes and those under 50 cm⁻¹ raised to that, which understates the entropy of what is loosely bound.", "°C": [200, 300, 400], "forward": {"rev-vdW-DF2_zero_point_change_to_the_top_eV": -0.09, "rev-vdW-DF2_prefactor_over_the_top_at_300_°C_per_s": "5.0e+12", "log10_rate_constant_per_s": {"rev-vdW-DF2": [-7.2, -3.7, -1.2], "r²SCAN+rVV10": [-7.7, -4.0, -1.5], "optB88-vdW": [-6.9, -3.4, -0.9], "RPBE": [-8.8, -5.0, -2.3], "range": [1.9, 1.6, 1.4], "range_without_RPBE": [0.8, 0.6, 0.6]}}, "backward": {"rev-vdW-DF2_zero_point_change_to_the_top_eV": -0.02, "rev-vdW-DF2_prefactor_over_the_top_at_300_°C_per_s": "1.1e+13", "log10_rate_constant_per_s": {"rev-vdW-DF2": [2.0, 3.9, 5.3], "r²SCAN+rVV10": [-1.0, 1.5, 3.3], "optB88-vdW": [2.9, 4.7, 6.0], "RPBE": [2.5, 4.4, 5.7], "range": [3.9, 3.2, 2.7], "range_without_RPBE": [3.9, 3.2, 2.7]}}}, "in_rev-vdW-DF2": {"apart": {"CHCHCCHO*": "C to 3 Cu; C to 1 Cu; C to 2 Cu; O to 1 Cu", "CHCHCCH*": "C to 3 Cu (×3); C to 1 Cu", "O*": "O to 3 Cu"}, "along_the_path": {"before": {"eV_against_the_top_on_the_structures_mesh": -1.97, "parting_C6–O8_Å": 1.28, "bonded": "C to 3 Cu; C to 1 Cu; C to 2 Cu; O to 1 Cu"}, "top": {"eV_against_the_top_on_the_structures_mesh": 0.0, "parting_C6–O8_Å": 2.11, "bonded": "C to 2 Cu (×2); C to 1 Cu; O to 3 Cu"}, "after": {"eV_against_the_top_on_the_structures_mesh": -0.81, "parting_C6–O8_Å": 2.98, "bonded": "C to 3 Cu (×3); C to 1 Cu; O to 3 Cu"}}, "at_the_top": {"bonds_to_the_slab_Å": {"C1–Cu(s)": [2.05, 2.09], "C5–Cu(s)": [2.06, 2.13], "C6–Cu(s)": [2.0], "O8–Cu(s)": [1.9, 1.96, 1.97]}, "own_bonds_Å": {"C1–H2": 1.1, "C1–C3": 1.38, "C3–H4": 1.1, "C3–C5": 1.46, "C5–C6": 1.33, "C6–H7": 1.09}, "bader_charge_e": -1.42, "bader_charges_e": {"C1": -0.34, "H2": 0.03, "C3": -0.0, "H4": 0.04, "C5": -0.25, "C6": -0.13, "H7": 0.13, "O8": -0.9}, "work_function_eV": {"clean": 5.02, "with_it": 4.48}, "d_band_centre_of_the_bonded_atoms_when_clean_eV": -2.44, "largest_move_of_a_slab_atom_Å": 0.19, "wavenumbers_cm-1": "241i 138 178 190 238 270 303 353 366 394 499 560 678 732 855 908 946 1131 1240 1393 1461 2964 2996 3138", "structure_Å": "C1 0.00 0.00 1.74; H2 0.85 -0.05 2.43; C3 -1.22 0.06 2.37; H4 -1.29 0.09 3.47; C5 -2.49 0.16 1.65; C6 -3.57 0.88 1.94; H7 -4.02 1.38 2.79; O8 -5.46 0.28 1.23; Cu(s) 0.82 1.08 0.14; Cu(s) -0.29 -1.14 0.07; Cu(s) -2.88 -1.11 0.07; Cu(s) -1.70 1.18 -0.04; Cu(s) -4.20 1.28 0.09; Cu(s) -5.48 -1.19 0.04; Cu(s) -6.82 1.15 0.11"}}, "run_times": ["a search for a fragment's poses with the learned potential PET-MAD (72 atoms): 863 s on 16 vCPUs (Intel Xeon).", "a search for a step's saddles with the learned potential PET-MAD (72 atoms): 937 s on 16 vCPUs (Intel Xeon).", "rev-vdW-DF2 search for a saddle and its ends in our DFT code, with the learned potential PET-MAD choosing the steps, 2 runs (72 atoms): 460 to 839 s each on 16 vCPUs (AMD EPYC).", "rev-vdW-DF2 relaxation of a slab in our DFT code (64 atoms): 33 s on 16 vCPUs (AMD EPYC).", "rev-vdW-DF2 single point on a slab in our DFT code, with a search for lower electronic states, 3 runs (64 to 72 atoms): 61 to 594 s each on 16 vCPUs (AMD EPYC, Intel Xeon).", "r²SCAN+rVV10 single point on a slab in our DFT code, with a search for lower electronic states, 2 runs (64 to 72 atoms): 156 to 270 s each on 16 vCPUs (AMD EPYC).", "optB88-vdW single point on a slab in our DFT code, with a search for lower electronic states, 2 runs (64 to 72 atoms): 51 to 81 s each on 16 vCPUs (AMD EPYC).", "RPBE single point on a slab in our DFT code, with a search for lower electronic states, 2 runs (64 to 72 atoms): 42 to 117 s each on 16 vCPUs (AMD EPYC, Intel Xeon).", "searches for saddles and their ends with a learned potential, and not DFT (72 atoms): 7 s on one shared H100.", "rev-vdW-DF2 force constants of an adsorbate by finite differences in our DFT code, 2 runs (72 atoms): 311 to 759 s each on 16 vCPUs (AMD EPYC, Intel Xeon)."]}